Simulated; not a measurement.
{"formula": "GdHoAg2O4", "space_group": "P-3m1", "property": "relaxed structure and formation energy", "method": {"name": "r²SCAN", "program": "our DFT code", "known_error": "On compounds of trivalent lanthanides with 4f in the core in our tests, it missed measured volumes by 1.5% and five formation enthalpies by 0.1 eV per atom on average. Its competing phases and elements may have used any of our builds. Put on one zero, their energies agreed within 0.13 meV per atom in nine of ten, but about one magnetic run in fifty ended in another state."}, "notes": ["A learned potential took the relaxation's first steps, and DFT finished it. No distortion of lower symmetry was looked for, except any that an order of spins or orbitals brings, so the crystal may be unstable against one.", "The hull is built from a list of measured and predicted phases of these elements, in the same method. Most of those were relaxed by a learned potential and then loosely by DFT, which in a few left the potential's cell as it was.", "A label such as O1 counts that element's sites, in the structure's order.", "Our list of phases has no other structure of this formula, so none was compared.", "Ho is calculated as trivalent, with its 4f electrons held in the core, so their moment and levels are left out. Its PAW file is pslibrary's, regenerated with an added f projector that was set by agreement with VASP.", "Holding 4f in the core leaves false steps in formation energy from one lanthanide to the next. In our tests against measurement, and relative to La₂O₃, the sesquioxides in plain r²SCAN are bound too weakly by 0.4 eV for each Pr, 0.25 for Nd and 0.1 for Sm, and too strongly by up to 0.1 for Tb to Er and 0.2 for Tm. Gd's and Lu's, with 4f in the valence, are 0.15 and 0.2 too weak on that scale. The steps are smaller in alloys. The energy above the hull mostly cancels these steps. A frozen 4f shell overstates the lanthanides' contraction. In our r²SCAN tests against measured cells, insulators' volumes were typically 2% too large with Pr or Nd and 1 to 2% too small with Dy to Tm, against 0.5% too large with Y, La or Lu.", "Its gap is called direct or indirect in the zone of the magnetic cell, which is twice as large as the crystal's primitive cell and folds its bands.", "The gap in r²SCAN is usually too narrow, but the 4f levels that are left out, above all Pr's and Tb's, can really lie inside a wide gap, and make the real one narrower still.", "r²SCAN can choose the wrong magnetic order, or give one to a crystal that really has none."], "structure": {"cell": {"a": 3.525, "c": 12.415}, "sites": [["Ag", "2d", "1/3", "2/3", 0.2523], ["Gd", "1a", 0, 0, 0], ["Ho", "1b", 0, 0, 0.5], ["O", "2d", "1/3", "2/3", 0.0868], ["O", "2d", "1/3", "2/3", 0.4181]], "relaxed_in": "r²SCAN", "before_relaxation": {"source": "a calculated one from the Open Quantum Materials Database", "space_group": "P-3m1", "cell": {"a": 3.505, "c": 12.479}, "sites": [["Ag", "2d", "1/3", "2/3", 0.2518], ["Gd", "1a", 0, 0, 0], ["Ho", "1b", 0, 0, 0.5], ["O", "2d", "1/3", "2/3", 0.0861], ["O", "2d", "1/3", "2/3", 0.4176]]}}, "values": {"formation_energy_eV_per_atom": -2.449, "energy_above_hull_meV_per_atom": 7, "band_gap_eV": 2.83, "gap_is_direct": false, "least_direct_gap_eV": 2.89, "density_g_per_cm3": 7.48, "volume_Å3_per_atom": 16.7, "magnetic_order_without_the_4f_moments_of_Ho": "antiferromagnetic", "kind_of_order_is_decided_in_this_method": true, "net_moment_without_the_4f_moments_of_Ho_μB_per_formula_unit": 0.0, "dimensions_of_bonding": 3, "is_polar": false, "nearest_neighbours_Å": {"Ag–O": 2.06, "Ho–O": 2.28, "Gd–O": 2.3}, "neighbours": {"Ag": "2 O at 2.06 Å (180° apart)", "Gd": "6 O at 2.30 Å [GdO₆ octahedron, angles 80 to 100°]", "Ho": "6 O at 2.28 Å [HoO₆ octahedron, angles 78 to 102°]", "O1": "1 Ag at 2.06 Å and 3 Gd at 2.30 Å", "O2": "1 Ag at 2.06 Å and 3 Ho at 2.28 Å"}, "shortest_distances_of_other_pairs_Å": {"Ag–Ag": 3.53, "Gd–Gd": 3.53, "Ho–Ho": 3.53, "Ag–Ho": 3.69, "Ag–Gd": 3.74}, "lowest_mixture_of_other_formulas": [{"formula": "Gd3AgO6", "space_group": "P-1", "share_of_atoms": 0.357, "formation_energy_eV_per_atom": -2.856, "structure_is_by_analogy": true}, {"formula": "Ho2O3", "space_group": "Ia-3", "share_of_atoms": 0.312, "formation_energy_eV_per_atom": -3.946, "structure_is_from": "the Materials Project"}, {"formula": "Ag3O", "space_group": "P-31m", "share_of_atoms": 0.286, "formation_energy_eV_per_atom": -0.128, "structure_is_from": "the Materials Project"}, {"formula": "Gd2O3", "space_group": "Ia-3", "share_of_atoms": 0.045, "formation_energy_eV_per_atom": -3.722, "structure_is_from": "the Materials Project"}], "energy_above_that_mixture_meV_per_atom": 7}, "notes_on_the_results": {"notes": ["Through its 6 O, Gd shares edges with 6 Gd. Through its 6 O, Ho shares edges with 6 Ho. That count leaves out Ag.", "The formation energy is relative to fcc Ag, ferromagnetic hcp Gd, hcp Ho (taken without spin, though weak 5d moments would lower that metal by about 20 meV per atom in r²SCAN with 4f frozen) and O₂ molecules."]}, "run_times": {"relaxation_and_ground_state": ["The learned potential PET-OMat, first guess at the structure, which DFT may not use (8 atoms): 10 s on 4 vCPUs (AMD EPYC).", "Our DFT code, r²SCAN single point, 8 runs (spin-polarised): from 11 s (8 atoms, 96 k-points, light settings) to 29 s (16 atoms, 48 k-points, light settings) on 4 vCPUs (Intel Xeon), summing to 2.6 min.", "Our DFT code, r²SCAN single point, 3 runs (spin-polarised): from 11 s to 36 s (both of those: 32 atoms, 24 k-points, light settings) on 16 vCPUs, summing to 77 s.", "Our DFT code, r²SCAN relaxation (8 atoms, 98 k-points, spin-polarised, 5 steps): 18 s on 4 vCPUs (Intel Xeon).", "Our DFT code, r²SCAN single point with band energies, 3 runs (16 atoms, 288 k-points, spin-polarised): from 48 s (bands at 15 k-points) to 59 s (bands at 72 k-points) on 16 vCPUs (Intel Xeon), summing to 2.7 min.", "Together these used 76 vCPU-minutes."]}}